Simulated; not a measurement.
{"formula": "TaRhGe", "space_group": "Pnma", "property": "Seebeck coefficient against doping and temperature", "of": {"carriers": "holes"}, "method": {"name": "Boltzmann equation at a constant relaxation time, on HSE06's bands with spin–orbit coupling, as our own script fitted them to its levels and r²SCAN's", "program": "The DFT code and BoltzTraP2 26.3.1", "known_error": "In our tests on five undoped semimetals at 300 K, it had the wrong sign in two, and missed the measured coefficients by 8 to 79 μV/K, while it gave another, Fe₂VAl, a false gap of about 1 eV. In later tests with the DFT code on ScAs and WSi₂, whose bands overlap by over 1 eV, it had the right signs, and missed their small coefficients by up to 7 μV/K. Our only test on a doped crystal whose bands overlap by over 0.1 eV in r²SCAN was Cu₃SbSe₄, which is really a semiconductor, and there it missed measured coefficients by up to 370 μV/K."}, "notes": ["BoltzTraP2 interpolated the bands from 753 k-points that symmetry leaves distinct, and misses further points near the edges by about 2 meV.", "Each mass is that of one parabolic band with as many holes and the same conductivity or Seebeck coefficient. Those are of the holes alone, and count the undoped crystal's own among them.", "The values without an axis are for grains of all orientations side by side.", "While one sign of carrier conducts, the coefficient depends on how the relaxation time changes with energy, and not on its length. The second set of values has scattering in proportion to the density of states, which in doped crystals missed measurements by more, nearly always falling short, and sometimes had the wrong sign. Among undoped semimetals it had the measured sign in CoSi, NbP, NbAs, TaAs and ScAs, but on r²SCAN's bands not in Fe₂VAl.", "Doping only moves the Fermi level in the static crystal's bands, which is crude at 10²¹ per cm³. Phonon drag and polarons are left out, and whether the crystal can be so doped or so heated isn't calculated.", "The remaining notes are on the crystal's structure and ground state.", "A real form can lie above another if it is made at high pressure or temperature. DFT can also misrank two forms, as r²SCAN puts rutile above anatase, and hcp Co above bcc."], "caution": "Some of these results are doubtful; see the notes after them.", "values": {"net_doping_per_cm3": [1e+18, 1e+19, 1e+20, 1e+21], "seebeck_coefficient_microvolt_per_K": {"300 K": [15, 15, 19, 21], "600 K": [12, 13, 16, 27], "900 K": [7, 8, 10, 28]}, "seebeck_coefficient_with_scattering_by_density_of_states_microvolt_per_K": {"300 K": [-26, -26, -21, 7], "600 K": [-30, -30, -29, -15], "900 K": [-28, -28, -29, -29]}, "seebeck_coefficient_by_axis_microvolt_per_K": {"a": {"300 K": [26, 26, 29, 20], "600 K": [27, 28, 30, 30], "900 K": [23, 23, 25, 34]}, "b": {"300 K": [10, 11, 15, 24], "600 K": [5, 5, 9, 27], "900 K": [-1, -1, 2, 24]}, "c": {"300 K": [10, 10, 12, 16], "600 K": [8, 8, 11, 24], "900 K": [4, 5, 7, 25]}}, "conductivity_over_relaxation_time_1e18_per_ohm_m_s": {"300 K": [43, 43, 44, 58], "600 K": [47, 47, 48, 56], "900 K": [51, 51, 52, 57]}, "conductivity_over_relaxation_time_by_axis_1e18_per_ohm_m_s": {"a": {"300 K": [40, 40, 42, 58], "600 K": [43, 43, 44, 55], "900 K": [46, 46, 46, 53]}, "b": {"300 K": [59, 59, 60, 81], "600 K": [67, 67, 68, 79], "900 K": [75, 75, 75, 80]}, "c": {"300 K": [30, 30, 30, 36], "600 K": [31, 32, 32, 36], "900 K": [34, 34, 34, 37]}}, "undoped_seebeck_coefficient_microvolt_per_K": {"300 K": 15, "600 K": 12, "900 K": 7}, "undoped_seebeck_coefficient_with_scattering_by_density_of_states_microvolt_per_K": {"300 K": -26, "600 K": -30, "900 K": -28}, "undoped_seebeck_coefficient_by_axis_microvolt_per_K": {"a": {"300 K": 26, "600 K": 27, "900 K": 23}, "b": {"300 K": 10, "600 K": 5, "900 K": -1}, "c": {"300 K": 10, "600 K": 8, "900 K": 4}}, "undoped_conductivity_over_relaxation_time_1e18_per_ohm_m_s": {"300 K": 43, "600 K": 47, "900 K": 51}, "undoped_conductivity_over_relaxation_time_by_axis_1e18_per_ohm_m_s": {"a": {"300 K": 40, "600 K": 43, "900 K": 46}, "b": {"300 K": 59, "600 K": 67, "900 K": 75}, "c": {"300 K": 30, "600 K": 31, "900 K": 34}}, "undoped_carriers_of_each_sign_per_cm3": {"300 K": 3.5e+20, "600 K": 4.4e+20, "900 K": 5.9e+20}, "fermi_level_below_the_valence_band_top_eV": {"300 K": [0.2, 0.2, 0.21, 0.29], "600 K": [0.19, 0.19, 0.2, 0.28], "900 K": [0.17, 0.18, 0.19, 0.27]}, "conductivity_mass_in_electron_masses": {"300 K": [0.55, 0.56, 0.56, 0.67], "600 K": [0.65, 0.65, 0.66, 0.79], "900 K": [0.8, 0.81, 0.82, 0.95]}, "seebeck_mass_in_electron_masses": {"300 K": [1.9, 1.9, 1.9, 1.6], "600 K": [1.7, 1.7, 1.7, 1.5], "900 K": [1.6, 1.6, 1.6, 1.5]}, "highest_power_factor_over_relaxation_time_1e10_W_per_m_K2_s": {"300 K": 3.0, "600 K": 4.2, "900 K": 4.3}, "doping_at_that_power_factor_per_cm3": {"300 K": 6e+20, "600 K": 1e+21, "900 K": 1e+21}, "seebeck_coefficient_at_that_power_factor_microvolt_per_K": {"300 K": 24, "600 K": 27, "900 K": 28}, "overlap_of_these_bands_eV": 0.43}, "structure": {"cell": {"a": 6.432, "b": 3.827, "c": 7.426}, "sites": [["Ta", "4c", 0.0279, 0.25, 0.1777], ["Rh", "4c", 0.1436, 0.25, 0.5632], ["Ge", "4c", 0.26, 0.25, 0.8759]], "relaxed_in": "r²SCAN", "starting_structure": "a calculated one from the Materials Project"}, "ground_state": {"method": "r²SCAN", "program": "dft", "energy_above_hull_meV_per_atom": 27, "magnetic_order": "none"}, "notes_on_the_results": {"notes": ["The bands are r²SCAN's, corrected by a fit to HSE06's own levels at 54 k-points. Near the edges the fit misses a point that is left out of it by about 11 meV, on average.", "The bands have an overlap of 0.43 eV, against an overlap of 0.32 eV in r²SCAN with spin–orbit coupling. A narrow gap or an overlap can change much with the method, and these results with it.", "Within 0.3 eV of their top, the valence bands have maxima at Γ (one valley), at a point near k = (0, 0, 0.38) (2 valleys, 0.07 eV lower), at a point near k = (0.25, 0.14, 0.21) (8 valleys, 0.17 eV lower) and at a point near k = (0.3, 0, 0) (2 valleys, 0.21 eV lower). Here k is in the reciprocal axes of the conventional cell. Valleys with a barrier of under 15 meV between them count as one.", "If the real crystal has a gap, even HSE06 may leave it too narrow or closed, since the structure was relaxed without one, which can move the bonds that set it.", "The undoped crystal's own electrons and holes change the coefficient by 10 μV/K or more up to 10²¹ per cm³ at 300 K, up to 10²¹ at 600 K and up to 10²¹ at 900 K, and the second set's often at heavier doping and lower temperature too. Those values hang on the overlap, and on giving electrons and holes the same relaxation time.", "The undoped values hang on the overlap, and the coefficient above all on the assumption that electrons and holes have the same relaxation time. At 300, 600 and 900 K the two sets disagree even in its sign, so the bands alone don't settle it.", "The highest power factor is sought among the dopings of 10¹⁷ to 10²¹ per cm³ that give the coefficient the carriers' own sign, and leave the Fermi level within 0.5 eV of the overlap. At 600 and 900 K it is still rising at one of those limits. At 300, 600 and 900 K its coefficient is under 100 μV/K in size, so the carriers' own conduction of heat would leave a poor thermoelectric.", "The remaining notes are on the crystal's structure and ground state.", "The crystal lies 27 meV per atom above another structure of this formula, one built by analogy with a form of TaRhSn, in space group F-43m."]}, "run_times": {"this_property": ["r²SCAN+SOC single point with band energies, 16 runs (12 atoms, 320 k-points): from 38 s (bands at 4 k-points) to 96 s (bands at 52 k-points) on 16 vCPUs (Intel Xeon), summing to 16 min.", "Gaussian-process model of a hybrid's correction to the bands, 4 runs: 2 to 3 s each on 4 vCPUs (AMD EPYC), summing to 11 s.", "HSE06+SOC single point with band energies, 7 runs (12 atoms, 45 k-points, bands at 6 k-points, light settings): 1.8 to 2.4 min each on 32 vCPUs (Intel Xeon), summing to 14 min.", "BoltzTraP2, band interpolation and Boltzmann transport (12 atoms, 10 bands, 753 irreducible k-points): 24 s on 4 vCPUs (AMD EPYC).", "BoltzTraP2, band interpolation and search for valleys (12 atoms, 10 bands, 753 irreducible k-points): 20 s on 4 vCPUs (AMD EPYC).", "Together these used 12 vCPU-hours."]}}